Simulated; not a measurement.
{"formula": "CoNi2Al3", "space_group": "P4/mmm", "property": "Bader charges", "method": {"name": "r²SCAN, with Bader's analysis of the density", "program": "our DFT code", "known_error": "In our tests on over 100 crystals, our DFT code's and VASP's mean charges of an element differed by 0.01 e in the median, and by about 0.3 e at most, in perchlorates, where our DFT code's match a calculation with all the electrons."}, "notes": ["A Bader charge is not an oxidation state: in a salt it's usually smaller, and in an alloy it also counts how the atoms share the space.", "Our own script averages the atoms' charges, and gives any maximum of the density on a bond between two like atoms of a non-metal or metalloid to those atoms.", "Electrons between the atoms, as in an electride, count as an atom's unless the density has a maximum there.", "The remaining notes are on the crystal's structure and ground state.", "r²SCAN puts the magnetic metals Cr, Fe and Co too low in energy beside many of their compounds, so one that has been made can seem unstable, most of all where that element is among its competing phases.", "r²SCAN can give a metal moments that are too large, or that the real one lacks, and can choose the wrong order."], "values": {"mean_charges_e": {"Co": -2.11, "Ni": -1.83, "Al": 1.92}, "mean_basin_volumes_Å3": {"Co": 18.3, "Ni": 17.6, "Al": 5.5}}, "structure": {"cell": {"a": 2.881, "c": 8.431}, "sites": [["Co", "1a", 0, 0, 0], ["Ni", "2g", 0, 0, 0.3345], ["Al", "1d", 0.5, 0.5, 0.5], ["Al", "2h", 0.5, 0.5, 0.1632]], "relaxed_in": "r²SCAN", "starting_structure": "a calculated one from the Alexandria database"}, "ground_state": {"method": "r²SCAN", "program": "our DFT code", "energy_above_hull_meV_per_atom": 7, "magnetic_order": "ferromagnetic"}, "run_times": {"this_property": ["Our DFT code, r²SCAN single point with Bader charges (6 atoms, 1,152 k-points, spin-polarised): 53 s on 4 vCPUs (AMD EPYC)."]}}